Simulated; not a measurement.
{"material": "amorphous SiO₂/largely crystalline HfO₂ with an oxide layer of Pr, at 10.9×10¹⁴ cations/cm²", "family": "thinner and thicker dipole layers between amorphous silica and largely crystalline hafnia", "design": {"dopant": "Pr", "codopant": null, "share": 50, "cations": 12}, "added_cations_1e14_per_cm2": {"Pr": 10.88}, "method": "Learned potentials made this structure. NEP89 quenched the two films, and PET-MAD relaxed them, and then, with every mass set to 25 u, melted the middle of the stack at 5000 K, held it at 3200 K for 4.5 ps, cooled it to 1400 K in 9 ps and then to 100 K, and relaxed it. r²SCAN in our DFT code at 500 eV (PAW, Γ point, dipole correction) then relaxed it for up to 12 steps, towards 0.12 eV/Å. Atoms tagged 0 stayed where the potentials put them, and those tagged 2 moved as one body. The undoped stacks' and crystalline oxides' values were calculated beforehand in our DFT code, with the same PAW files. A threshold shift is the vacuum step of a blank, which is the same stack with a layer of HfO₂, less this stack's. The learned potential is poor for open 4f shells, so it melted La in place of Pr, and only the DFT relaxation tells the two apart. There Pr is trivalent, with its 4f electrons held in the core, so their levels are left out of the gap. The blank's layer has as many cations as this one. What HSE06 adds to the blank is taken from a blank with eight. No cell was tested for whether bonds still join the silica to the hafnia.", "check_against_measurements": "At this dose the method failed its check. With La, Al and Y, mean shifts from the blank were 0.37 V off, where predicting no shift gives 0.29, though the three came out in the measured order. From the stack with no layer, which wasn't the check's zero, they were 0.20 V off. The measured values were interpolated or scaled from other doses, and the other elements and quantities are unchecked at this one. No measured shift was compared for Pr.", "limits": "There is no silicon channel, gate metal or fixed charge, and the layer was put at the interface by hand. The potentials have no explicit long-range electrostatics. PET-MAD's energies favour large dipoles more than r²SCAN's do, so it probably exaggerates differences between layers. The slab's free faces can set its gap. The melt's height is fixed by an assumed volume for each oxide, which the added thickness mostly repeats.", "note": "This is one small glass. Its step scatters from glass to glass by 0.6 to 1.2 V, depending on the layer, so only the mean of many is a prediction. A state's shares are as our DFT code divides it among the atoms, and another division would give other shares.", "caution": "Some of these results are doubtful; see the notes after them.", "zero_of_the_shifts": "The blank only adds HfO₂ to HfO₂, which should shift nothing, yet its vacuum step lies 0.41 ± 0.05 V from that of the stack with no layer, for an unknown cause. So the zero of these shifts is unsure by about that much, and those from the blank were mostly more negative than the measured ones.", "threshold_shift_of_all_cells_V": {"mean": -0.858, "standard_error": 0.08, "cells": 127, "mean_from_the_stack_with_no_layer": -0.445}, "r2SCAN": {"vacuum_step_hafnia_less_silica_eV": -1.015, "slab_gap_eV": 3.885, "highest_filled_state_shares": {"O": 0.95, "Si": 0.0, "Hf": 0.01, "Pr": 0.04}, "lowest_empty_state_shares": {"O": 0.51, "Si": 0.0, "Hf": 0.37, "Pr": 0.11}, "threshold_shift_V": -1.009, "largest_force_left_eV_per_angstrom": 0.087, "dopants": {"Pr": {"effective_coordination_number": 5.94, "oxygen_bond_angstrom": 2.456, "share_of_its_oxygens_on_Si": 0.36, "share_of_its_oxygens_on_Hf": 0.52}}, "Si_O_Si_bridges": 43, "oxygens_on_one_Si": 10, "O_O_bonds": 0}, "structure_from_the_learned_potentials": {"cell_angstrom": [10.5, 10.5, 31.0], "elements": "O Si Si Si O O O Si O O O O O O O Si O O Si Si O O Si O O Si O O Si O Si O Si O Si O O O Si O O O O O Si Si O O O Si O O O O Si O O Si O O O O O Si O Si O Si Si Si O O O O O Hf O Hf O O Hf Hf Hf Hf Hf O O O Hf O O O O Hf O Hf O O O O O O O O O O O O O Hf O Hf Hf O Hf Hf O O O O Hf Hf O O O Hf O O Hf O Hf Hf Hf O O O Hf O O O O Hf O O O Pr O O O Pr Pr O Pr O Pr Pr Pr O O Pr O Pr O O O Pr O Pr O O O Pr O O", "tags": "111010100110101011000100100011101000011111101111011010101000010100111010111121111111212121222221221212221222122122211111211122211122221122122121111111111111111111111111111111", "positions_angstrom": [[2.154, 10.001, 12.103], [6.271, 9.553, 10.476], [0.58, 9.568, 11.773], [6.634, 8.382, 7.532], [4.142, 3.574, 13.396], [3.826, 2.789, 8.847], [7.154, 0.341, 10.908], [9.465, 2.589, 8.3], [0.504, 2.255, 7.836], [0.543, 6.364, 15.018], [0.639, 8.75, 10.368], [0.215, 10.23, 7.794], [6.511, 8.409, 11.646], [9.564, 5.928, 6.113], [3.963, 8.16, 12.435], [0.152, 10.073, 6.158], [10.096, 0.296, 11.436], [6.037, 1.974, 12.718], [8.408, 1.641, 5.864], [4.251, 2.934, 7.308], [5.741, 6.997, 7.534], [6.365, 9.423, 15.79], [5.97, 5.375, 7.455], [7.142, 5.053, 6.392], [7.563, 5.042, 11.199], [5.689, 0.572, 6.126], [8.088, 7.968, 6.989], [10.138, 7.206, 8.423], [9.951, 1.916, 11.449], [1.208, 6.245, 10.404], [6.15, 5.02, 10.467], [8.391, 1.663, 7.498], [2.815, 2.516, 10.108], [6.766, 9.087, 8.975], [2.854, 0.858, 6.171], [1.548, 0.157, 5.499], [4.211, 0.313, 5.456], [1.685, 1.327, 9.901], [0.056, 7.3, 9.974], [0.605, 2.477, 12.412], [5.348, 3.735, 10.954], [8.668, 6.025, 13.366], [2.068, 3.882, 10.552], [4.683, 4.481, 7.008], [8.868, 5.746, 11.814], [5.366, 7.318, 12.198], [1.749, 5.309, 12.875], [9.526, 2.36, 9.914], [3.076, 2.492, 6.246], [4.791, 2.845, 12.151], [3.102, 6.002, 15.056], [6.43, 4.784, 8.891], [9.232, 7.046, 10.894], [9.149, 4.119, 7.904], [1.725, 5.336, 14.533], [2.651, 0.53, 7.781], [5.246, 6.302, 10.918], [9.586, 7.378, 6.89], [9.504, 0.503, 5.465], [8.792, 3.213, 5.465], [6.974, 1.133, 5.275], [3.632, 1.958, 11.408], [6.045, 9.573, 6.62], [3.799, 9.796, 12.126], [5.433, 1.809, 7.162], [8.686, 4.574, 6.41], [8.542, 2.202, 12.28], [7.357, 1.089, 12.342], [1.188, 4.949, 11.392], [1.196, 0.878, 8.415], [7.526, 0.119, 13.594], [10.424, 8.464, 5.993], [5.003, 0.764, 17.964], [4.974, 2.636, 21.964], [1.751, 1.33, 17.886], [8.353, 6.647, 20.19], [10.181, 1.262, 23.91], [3.373, 4.077, 21.432], [4.896, 8.274, 22.053], [0.796, 5.795, 18.276], [5.044, 1.398, 19.82], [10.202, 3.79, 21.646], [10.197, 9.126, 21.552], [6.761, 9.051, 21.632], [6.681, 5.04, 25.298], [5.099, 5.16, 21.361], [4.933, 8.992, 25.663], [9.115, 8.53, 16.096], [4.933, 7.624, 24.193], [1.47, 2.666, 22.086], [3.177, 3.79, 23.713], [6.681, 6.508, 23.904], [10.185, 3.79, 23.716], [10.181, 5.039, 25.301], [3.179, 1.261, 23.907], [8.46, 1.156, 20.213], [4.928, 3.743, 25.663], [1.434, 8.989, 25.664], [6.521, 0.007, 20.246], [10.18, 6.509, 23.908], [3.664, 0.061, 20.384], [1.433, 3.742, 25.675], [1.43, 0.932, 25.725], [8.431, 0.936, 25.724], [1.505, 7.678, 22.052], [8.428, 6.187, 25.722], [6.688, 3.788, 23.715], [4.932, 0.934, 25.717], [8.635, 5.076, 21.492], [4.932, 2.374, 24.192], [6.689, 9.038, 23.71], [10.126, 6.788, 16.927], [1.431, 7.624, 24.19], [1.43, 6.186, 25.722], [8.432, 7.626, 24.19], [1.5, 6.568, 19.96], [6.782, 2.602, 19.92], [4.944, 7.798, 18.047], [8.261, 0.998, 18.144], [1.338, 4.987, 21.226], [10.181, 10.286, 25.296], [3.025, 9.026, 21.603], [1.376, 10.215, 21.84], [9.922, 2.676, 19.99], [3.183, 6.51, 23.908], [6.684, 10.289, 25.294], [10.183, 9.038, 23.709], [8.389, 2.553, 22.055], [6.749, 3.931, 21.491], [8.377, 7.786, 22.023], [1.43, 2.377, 24.199], [8.433, 2.378, 24.197], [3.18, 10.285, 25.294], [8.436, 3.744, 25.674], [7.001, 5.151, 19.606], [10.069, 10.357, 19.834], [3.18, 5.038, 25.299], [6.685, 1.26, 23.905], [10.199, 7.541, 20.222], [4.933, 6.186, 25.725], [8.435, 8.992, 25.666], [5.173, 6.129, 19.156], [3.18, 9.037, 23.708], [2.612, 8.238, 19.748], [4.214, 0.117, 13.441], [2.721, 3.531, 17.498], [3.465, 2.84, 19.809], [10.262, 1.716, 15.25], [9.125, 4.943, 16.51], [8.0, 8.363, 14.116], [7.606, 3.642, 17.741], [2.126, 10.36, 15.474], [1.946, 8.351, 14.571], [5.249, 4.853, 17.588], [1.47, 1.296, 20.186], [9.348, 3.67, 14.532], [3.23, 9.443, 17.83], [6.664, 7.729, 20.072], [7.004, 3.16, 15.528], [5.192, 4.84, 15.091], [1.207, 8.31, 16.959], [2.116, 1.792, 14.148], [5.884, 6.722, 13.582], [8.531, 7.085, 18.221], [8.489, 10.287, 21.782], [10.403, 0.189, 16.848], [3.303, 5.508, 19.65], [7.09, 9.105, 17.845], [4.682, 9.942, 10.724], [0.084, 8.806, 13.103], [1.388, 3.894, 15.162], [5.697, 1.025, 15.216], [10.084, 4.664, 11.59], [3.914, 2.71, 15.878]]}, "structure_after_r2SCAN": {"cell_angstrom": [10.5, 10.5, 31.0], "elements": "O Si Si Si O O O Si O O O O O O O Si O O Si Si O O Si O O Si O O Si O Si O Si O Si O O O Si O O O O O Si Si O O O Si O O O O Si O O Si O O O O O Si O Si O Si Si Si O O O O O Hf O Hf O O Hf Hf Hf Hf Hf O O O Hf O O O O Hf O Hf O O O O O O O O O O O O O Hf O Hf Hf O Hf Hf O O O O Hf Hf O O O Hf O O Hf O Hf Hf Hf O O O Hf O O O O Hf O O O Pr O O O Pr Pr O Pr O Pr Pr Pr O O Pr O Pr O O O Pr O Pr O O O Pr O O", "tags": "111010100110101011000100100011101000011111101111011010101000010100111010111121111111212121222221221212221222122122211111211122211122221122122121111111111111111111111111111111", "positions_angstrom": [[2.217, 9.918, 12.084], [6.276, 9.493, 10.467], [0.64, 9.486, 11.726], [6.634, 8.382, 7.532], [4.204, 3.601, 13.196], [3.826, 2.789, 8.847], [7.149, 0.286, 10.883], [9.465, 2.589, 8.3], [0.504, 2.255, 7.836], [0.723, 6.029, 14.771], [0.739, 8.676, 10.326], [0.215, 10.23, 7.794], [6.516, 8.315, 11.607], [9.564, 5.928, 6.113], [3.994, 8.035, 12.412], [0.152, 10.073, 6.158], [10.14, 0.192, 11.364], [6.091, 1.889, 12.719], [8.408, 1.641, 5.864], [4.251, 2.934, 7.308], [5.741, 6.997, 7.534], [6.468, 9.014, 15.525], [5.97, 5.375, 7.455], [7.142, 5.053, 6.392], [7.655, 4.974, 11.167], [5.689, 0.572, 6.126], [8.088, 7.968, 6.989], [10.138, 7.206, 8.423], [10.028, 1.813, 11.396], [1.24, 6.163, 10.302], [6.223, 4.913, 10.472], [8.391, 1.663, 7.498], [2.837, 2.444, 10.092], [6.766, 9.087, 8.975], [2.854, 0.858, 6.171], [1.548, 0.157, 5.499], [4.211, 0.313, 5.456], [1.69, 1.268, 9.904], [0.096, 7.248, 9.955], [0.685, 2.363, 12.352], [5.537, 3.531, 10.849], [8.714, 5.927, 13.372], [2.081, 3.804, 10.468], [4.683, 4.481, 7.008], [8.945, 5.668, 11.829], [5.41, 7.193, 12.179], [2.008, 5.263, 12.71], [9.548, 2.319, 9.899], [3.076, 2.492, 6.246], [4.873, 2.742, 12.063], [3.303, 5.731, 14.982], [6.43, 4.784, 8.891], [9.305, 6.982, 10.918], [9.149, 4.119, 7.904], [1.982, 5.057, 14.35], [2.651, 0.53, 7.781], [5.259, 6.139, 10.945], [9.586, 7.378, 6.89], [9.504, 0.503, 5.465], [8.792, 3.213, 5.465], [6.974, 1.133, 5.275], [3.693, 1.86, 11.347], [6.045, 9.573, 6.62], [3.857, 9.674, 12.063], [5.433, 1.809, 7.162], [8.686, 4.574, 6.41], [8.615, 2.106, 12.23], [7.408, 1.016, 12.313], [1.274, 4.897, 11.316], [1.196, 0.878, 8.415], [7.634, 0.004, 13.51], [10.424, 8.464, 5.993], [5.307, 0.339, 17.549], [5.304, 2.118, 21.519], [1.944, 1.154, 17.5], [8.656, 6.162, 19.818], [10.517, 0.758, 23.455], [3.664, 3.594, 21.023], [5.221, 7.792, 21.608], [1.164, 5.33, 17.851], [5.347, 0.954, 19.408], [10.532, 3.306, 21.202], [10.536, 8.65, 21.084], [7.079, 8.584, 21.196], [7.017, 4.537, 24.844], [5.393, 4.664, 21.003], [5.268, 8.489, 25.208], [9.279, 8.214, 15.922], [5.268, 7.121, 23.738], [1.809, 2.188, 21.641], [3.512, 3.286, 23.258], [7.016, 6.004, 23.449], [10.52, 3.286, 23.261], [10.516, 4.535, 24.846], [3.514, 0.757, 23.452], [8.787, 0.694, 19.783], [5.264, 3.239, 25.208], [1.769, 8.485, 25.21], [6.815, -0.456, 19.832], [10.516, 6.005, 23.453], [3.959, -0.415, 19.902], [1.768, 3.238, 25.22], [1.766, 0.428, 25.27], [8.766, 0.432, 25.269], [1.842, 7.184, 21.592], [8.763, 5.683, 25.267], [7.024, 3.284, 23.26], [5.268, 0.43, 25.262], [8.973, 4.58, 21.089], [5.267, 1.87, 23.737], [7.024, 8.534, 23.254], [10.366, 6.402, 16.641], [1.766, 7.12, 23.735], [1.765, 5.682, 25.267], [8.767, 7.122, 23.736], [1.831, 6.105, 19.55], [7.1, 2.122, 19.499], [5.272, 7.33, 17.681], [8.543, 0.519, 17.738], [1.645, 4.511, 20.8], [10.516, 9.782, 24.841], [3.358, 8.55, 21.141], [1.708, 9.716, 21.403], [10.255, 2.197, 19.556], [3.518, 6.006, 23.453], [7.019, 9.785, 24.84], [10.519, 8.534, 23.254], [8.714, 2.051, 21.61], [7.06, 3.442, 21.074], [8.714, 7.315, 21.593], [1.766, 1.873, 23.744], [8.768, 1.874, 23.742], [3.516, 9.782, 24.839], [8.772, 3.24, 25.219], [7.286, 4.683, 19.279], [10.425, 9.894, 19.364], [3.515, 4.534, 24.844], [7.02, 0.756, 23.45], [10.513, 7.061, 19.756], [5.268, 5.682, 25.27], [8.77, 8.488, 25.211], [5.481, 5.694, 18.813], [3.516, 8.534, 23.253], [2.981, 7.728, 19.316], [4.363, 0.022, 13.304], [2.89, 3.286, 17.235], [3.76, 2.369, 19.403], [10.591, 1.304, 14.991], [9.457, 4.494, 16.3], [8.074, 8.213, 13.954], [7.882, 3.231, 17.395], [2.561, 9.911, 15.362], [2.06, 7.998, 14.306], [5.568, 4.432, 17.27], [1.815, 0.835, 19.764], [9.648, 3.291, 14.308], [3.62, 8.98, 17.405], [6.971, 7.255, 19.688], [7.243, 2.83, 15.243], [5.448, 4.575, 14.88], [1.39, 7.937, 16.687], [2.329, 1.457, 14.086], [5.977, 6.597, 13.533], [8.73, 6.59, 17.867], [8.834, 9.796, 21.31], [10.685, -0.241, 16.631], [3.609, 5.009, 19.253], [7.392, 8.667, 17.513], [4.671, 9.81, 10.638], [0.159, 8.674, 13.024], [1.619, 3.603, 14.915], [5.854, 0.756, 15.118], [10.191, 4.613, 11.648], [4.122, 2.402, 15.567]]}, "notes_on_the_results": {"known_limit": "Where our DFT code holds a lanthanide's 4f shell in the core, it uses pslibrary's PAW files with an added f projector. That projector was set by agreement with VASP, so a repeat in VASP isn't wholly independent. "}, "run_times": ["melt and quench of 2 cells with the learned potential PET-MAD, 64 runs (174 atoms): 2,315 to 6,805 s each on 4 vCPUs (AMD EPYC, Intel Xeon).", "r²SCAN relaxation in our DFT code, 128 runs (174 atoms): 188 to 1,014 s each on 16 vCPUs (AMD EPYC, Intel Xeon).", "HSE06 single point in our DFT code, 4 runs (174 atoms): 614 to 946 s each on 16 vCPUs (AMD EPYC, Intel Xeon)."]}